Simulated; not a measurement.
{"formula": "Ca2In3Sn", "space_group": "Pmm2", "property": "optical response and colour of a metal", "method": {"name": "r²SCAN", "program": "dft", "known_error": "In our tests on 21 metals, its reflectance near 633 nm missed the measured one by 4 percentage points in the median, but by 19 to 28 in copper, TiN and AuAl₂, and in an earlier test by 38 in VN."}, "notes": ["The spectrum is that of independent particles, without local fields or spin–orbit coupling. The free electrons' damping isn't calculated, but taken as 0.1 eV. The transitions between bands are smeared by 0.1 eV, and their lifetimes, which would smooth peaks and dips, are left out.", "A reflectance is a flat surface's at normal incidence, and the colour is that of its mirror reflection in daylight. They and ε are means over polarisations. The film is free-standing and has that mean ε, and the sunlight is AM1.5G. The sphere is far smaller than the wavelength, and a value for a range is a mean over photon energy.", "The lowest plasmon is taken as the first energy at which ε₁ rises through zero with an ε₂ under 2, or under 5 if that zero is sharp. The strongest peak of energy loss can lie far higher. Over 8 eV ε₁ often grazes zero, so the plasmon can be many eV wide, and another zero could have counted. Its energy hasn't been tested against measurement."], "structure": {"cell": {"a": 3.581, "b": 5.114, "c": 8.814}, "sites": [["Ca", "1a", 0, 0, 0], ["Ca", "1b", 0, 0.5, 0.4912], ["In", "1c", 0.5, 0, 0.3331], ["In", "1c", 0.5, 0, 0.6656], ["In", "1d", 0.5, 0.5, 0.8243], ["Sn", "1d", 0.5, 0.5, 0.1595]], "relaxed_in": "r²SCAN", "starting_structure": "a calculated one from the Alexandria database"}, "values": {"unscreened_plasma_energy_of_free_electrons_eV": 5.46, "least_unscreened_plasma_energy_over_polarisations_eV": 5.04, "polarisation_of_plasmon_and_onset": "along a", "lowest_plasmon_eV": 11.88, "interband_onset_eV": null, "reflectance_percent": {"450 nm": 62, "550 nm": 64, "633 nm": 69, "650 nm": 70}, "permittivity_at_633_nm": {"ε1": -13, "ε2": 16}, "interband_ε2": {"0.5 eV": 71, "0.75 eV": 33, "1 eV": 31, "1.25 eV": 35, "1.5 eV": 29, "2 eV": 15, "3 eV": 12, "5 eV": 4.1}, "plasmonic_quality_−ε1/ε2_at_633_nm": 0.77, "colour_CIELAB": {"L*": 84, "a*": 2, "b*": 2, "C*": 3}, "sunlight_absorbed_by_an_opaque_piece_percent": 29, "daylight_through_a_10_nm_film_percent": 26, "width_of_hyperbolic_range_eV": 0.0, "absorption_of_a_small_sphere_in_water_um2_per_um3": {"400 to 700 nm": 16, "700 to 1350 nm": 3.9}, "mean_interband_ε2_from_800_to_2500_nm": 36}, "ground_state": {"method": "r²SCAN", "program": "dft", "energy_above_hull_meV_per_atom": 118, "magnetic_order": "none"}, "notes_on_the_results": {"notes": ["The DFT code found the electrons' ground state again for the spectrum, with its own PAW datasets, at the structure that an earlier build had relaxed. The spectrum's ε₁ includes, at each photon energy, the part from the empty bands above those that are summed, and from the atoms' cores where their datasets allow that.", "The free electrons' plasma energy is 5.46 eV (6.1 along a, 5.0 along b and 5.2 along c). The plasmon is given for light polarised along a, where the crystal conducts best. With the transitions between bands, the lowest plasmon lies at 11.88 eV, where that polarisation's ε₁ rises through zero and ε₂, with the free electrons' part, is 0.33.", "For light polarised along a, the ε₂ of the transitions between bands is already over 1 at 0.3 eV, the lowest energy that is looked at, so no onset is given. A clear window, in which it stays under 1 just above the plasmon, is looked for only where the plasmon lies under 5 eV.", "At 633 nm, by axis, ε is −18 + 13i along a, −9.6 + 17i along b and −10 + 19i along c. Depending on the polarisation, it reflects 78% along a, 64% along b and 65% along c, a contrast of 14 points.", "The absorption of a small sphere of it in water has no strong, clear peak between 0.5 and 5 eV, but rises to 115 μm² per μm³ by 5 eV. The sphere's plasmon needs ε₁ near −3.5 and a small ε₂."]}, "run_times": {"this_property": ["r²SCAN single point with independent-particle optics (6 atoms, 392 k-points, 56 empty bands, k·p interpolation between 196 of the k-points): 23 s on 16 vCPUs (Intel Xeon)."]}}